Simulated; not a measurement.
{"formula": "In3S4", "space_group": "Fd-3m", "property": "electron–phonon coupling and superconductivity", "method": {"name": "Harmonic phonons and their coupling to the electrons by linear response in r²SCAN, without spin–orbit coupling, and then the isotropic Eliashberg equations, with an assumed μ* of 0.13, the conventional value (arXiv:cond-mat/9604124), which we take at the phonons' root mean square energy", "program": "dft", "known_error": "In our tests on 39 superconductors it gave 0.3 to 5.5 times the measured transition temperature, and typically 1.3 times, on 20 its λ was typically 1.5 times the value inferred from experiment, and a few metals that hardly superconduct, or don't, got transitions of up to 12 K."}, "notes": ["The mesh of phonons stands for a supercell 11 Å wide. The electrons' smearing of 0.4 eV, with which the phonons were calculated, can hide a weak charge-density wave. For the sums over the Fermi surface, the phonons and their coupling were interpolated onto a much denser mesh.", "Our own script gets the gap at 0 K, which is Δ and not 2Δ, from the isotropic transition by Mitrović's fit, the coherence length from that gap, and the penetration depth from λ and the plasma energy, as means over directions for a crystal without defects.", "The remaining notes are on the crystal's structure and ground state.", "A real form can lie above another if it is made at high pressure or temperature. DFT can also misrank two forms, as r²SCAN puts rutile above anatase, and hcp Co above bcc."], "caution": "Some of these results are doubtful; see the notes after them.", "structure": {"origin_choice": 2, "cell": {"a": 11.052}, "sites": [["In", "8a", 0.125, 0.125, 0.125], ["In", "16d", 0.5, 0.5, 0.5], ["S", "32e", 0.2585, 0.2585, 0.2585]], "relaxed_in": "r²SCAN", "starting_structure": "a calculated one from the Materials Project"}, "values": {"electron_phonon_coupling_lambda": 1.47, "lambda_by_the_element_that_moves": {"In": 0.84, "S": 0.62}, "three_lowest_branches_share_of_lambda_percent": 27, "most_strongly_coupled_share_of_the_zone_that_gives_half_of_lambda_percent": 39, "superconducting_temperature_K": 12, "superconducting_temperature_at_other_mu_star_K": {"0.10": 14, "0.16": 11}, "superconducting_temperature_anisotropic_K": 13, "superconducting_temperature_by_mcmillans_formula_K": 12, "superconducting_temperature_by_allen_and_dynes_formula_K": 13, "superconducting_gap_meV": 2.3, "gap_spread_percent": 40, "london_penetration_depth_nm": 87, "coherence_length_nm": 22, "sommerfeld_coefficient_with_phonon_enhancement_mJ_per_K2_per_mol_of_formula_units": 13, "states_of_both_spins_at_fermi_level_per_eV_per_atom": 0.32, "plasma_energy_eV": 3.5, "root_mean_square_fermi_speed_1e6_m_per_s": 0.6, "coupling_weighted_logarithmic_mean_phonon_energy_meV": 9.9, "coupling_weighted_root_mean_square_phonon_energy_meV": 16, "lambda_times_mean_square_phonon_energy_meV2": 370, "phonon_energy_below_which_half_of_lambda_lies_meV": 8.0, "highest_phonon_energy_meV": 37}, "ground_state": {"method": "r²SCAN", "program": "dft", "energy_above_hull_meV_per_atom": 74, "magnetic_order": "none"}, "notes_on_the_results": {"notes": ["The anisotropic transition temperature is from equations that let the gap vary over the Fermi surface, and follow the density of states away from the Fermi level. At a quarter of that temperature, the middle 90% of the states at the Fermi level have gaps of 1.90 to 2.84 meV, a spread of 40% of their mean.", "With an eighth of the points on the mesh for the Fermi surface, λ comes out 7% lower, and the transition 1.1 K lower. That is usually mostly the coarser mesh's own error, and no error bar. The full mesh's density of states is within 3% of the converged one. The phonons' own mesh wasn't refined. At q = (0.5, 0.5, 0.5) in the reciprocal axes of the cell that is given, where a distortion would double the primitive cell, the phonons are merely interpolated, so an instability there could be missed.", "Its λ is over 1.3, and one so large is often overstated. In our test, three compounds with one got about two to four times the λ that measurements give.", "The remaining notes are on the crystal's structure and ground state.", "Another structure of this formula, one from Alexandria in space group R-3m, lies 17 meV per atom below the crystal."]}, "run_times": {"this_property": ["r²SCAN single point, 2 runs (14 atoms): 8 s (3×3×3 k-mesh) and 14 s (7×7×7 k-mesh) on 4 vCPUs (AMD EPYC).", "r²SCAN relaxation (14 atoms, 5×5×5 k-mesh, 3 steps): 6 s on 16 vCPUs (AMD EPYC).", "r²SCAN DFPT electron–phonon coupling with its ground state, Boltzmann resistivity and Eliashberg equations (14 atoms, 108 k-points, 4-point q-mesh, 2,048-point fine k- and q-mesh): 45 min on 16 vCPUs (AMD EPYC).", "Together these used 12 vCPU-hours."]}}